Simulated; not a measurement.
{"formula": "BaSrCuGeSi2", "space_group": "Fmmm", "property": "electron–phonon coupling and superconductivity", "method": {"name": "Harmonic phonons and their coupling to the electrons by linear response in r²SCAN, without spin–orbit coupling, and then the isotropic Eliashberg equations, with an assumed μ* of 0.13, the conventional value (arXiv:cond-mat/9604124), which we take at the phonons' root mean square energy", "program": "dft", "known_error": "In our tests on 39 superconductors it gave 0.3 to 5.5 times the measured transition temperature, and typically 1.3 times, on 20 its λ was typically 1.5 times the value inferred from experiment, and a few metals that hardly superconduct, or don't, got transitions of up to 12 K."}, "notes": ["The mesh of phonons stands for a supercell 14 Å wide. The electrons' smearing of 0.4 eV, with which the phonons were calculated, can hide a weak charge-density wave. For the sums over the Fermi surface, the phonons and their coupling were interpolated onto a much denser mesh.", "A transition temperature of zero means that none was found down to 0.1 K."], "caution": "Some of these results are doubtful; see the notes after them.", "structure": {"cell": {"a": 8.385, "b": 9.742, "c": 14.378}, "sites": [["Ba", "8h", 0, 0.244, 0], ["Sr", "8f", 0.25, 0.25, 0.25], ["Cu", "8i", 0, 0, 0.3368], ["Ge", "8i", 0, 0, 0.1702], ["Si", "16n", 0.245, 0, 0.4162]], "relaxed_in": "r²SCAN", "starting_structure": "a calculated one from the Open Quantum Materials Database"}, "values": {"electron_phonon_coupling_lambda": 0.15, "lambda_by_the_element_that_moves": {"Ba": 0.03, "Sr": 0.02, "Cu": 0.01, "Ge": 0.02, "Si": 0.07}, "three_lowest_branches_share_of_lambda_percent": 8, "most_strongly_coupled_share_of_the_zone_that_gives_half_of_lambda_percent": 25, "superconducting_temperature_K": 0.0, "superconducting_temperature_at_other_mu_star_K": {"0.10": 0, "0.16": 0}, "superconducting_temperature_anisotropic_K": 0.0, "sommerfeld_coefficient_with_phonon_enhancement_mJ_per_K2_per_mol_of_formula_units": 2.3, "states_of_both_spins_at_fermi_level_per_eV_per_atom": 0.14, "plasma_energy_eV": 1.6, "root_mean_square_fermi_speed_1e6_m_per_s": 0.42, "coupling_weighted_logarithmic_mean_phonon_energy_meV": 18, "coupling_weighted_root_mean_square_phonon_energy_meV": 22, "lambda_times_mean_square_phonon_energy_meV2": 77, "phonon_energy_below_which_half_of_lambda_lies_meV": 22, "highest_phonon_energy_meV": 48}, "ground_state": {"method": "r²SCAN", "program": "dft", "energy_above_hull_meV_per_atom": 13, "magnetic_order": "none"}, "notes_on_the_results": {"notes": ["With an eighth of the points on the mesh for the Fermi surface, λ comes out 1% higher. The full mesh's density of states is within 3% of the converged one. The phonons' own mesh wasn't refined. The phonons were calculated directly at none of the wavevectors that would double the primitive cell, so an instability there could be missed."]}, "run_times": {"this_property": ["r²SCAN single point, 2 runs (12 atoms): 9 s (32 k-points) and 25 s (288 k-points) on 4 vCPUs (Intel Xeon).", "r²SCAN relaxation (12 atoms, 147 k-points, 3 steps): 10 s on 16 vCPUs (Intel Xeon).", "r²SCAN DFPT electron–phonon coupling with its ground state, Boltzmann resistivity and Eliashberg equations (12 atoms, 72 k-points, 9-point q-mesh, 1,944-point fine k- and q-mesh): 1.8 h on 60 vCPUs (Intel Xeon).", "Together these used 106 vCPU-hours."]}}